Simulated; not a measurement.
{"formula": "Sc3Rh2Ge4", "space_group": "C2/m", "property": "relaxed structure and formation energy", "method": {"name": "r²SCAN", "program": "dft", "known_error": "On alloys and other crystals with few anions or none in our tests, it missed measured formation enthalpies by 0.05 eV per atom and volumes by 1.5% on average. Its competing phases and elements may have used any of our builds. Put on one zero, their energies agreed within 0.13 meV per atom in nine of ten, but about one magnetic run in fifty ended in another state."}, "notes": ["A learned potential took the relaxation's first steps, and DFT finished it. No distortion of lower symmetry was looked for, except any that an order of spins or orbitals brings, so the crystal may be unstable against one.", "The hull is built from a list of measured and predicted phases of these elements, in the same method. Most of those were relaxed by a learned potential and then loosely by DFT, which in a few left the potential's cell as it was.", "In our tests the cohesive energies of 22 transition metals missed by 0.4 eV per atom on average, and a compound carries its elements' errors in proportion.", "The states at the Fermi level are averaged over about 0.1 eV.", "A label such as Sc1 counts that element's sites, in the structure's order.", "The formation energy is relative to hcp Sc (ferromagnetic in r²SCAN, unlike the real metal; the moments lower that metal by about 40 meV per Sc atom), fcc Rh and diamond Ge.", "Our list of phases has no other structure of this formula, so none was compared."], "structure": {"cell": {"a": 10.356, "b": 4.152, "c": 7.855, "beta": 111.11}, "sites": [["Sc", "2a", 0, 0, 0], ["Sc", "4i", 0.3701, 0, 0.309], ["Rh", "4i", 0.3172, 0, 0.6382], ["Ge", "4i", 0.0774, 0, 0.3958], ["Ge", "4i", 0.2891, 0, 0.9317]], "relaxed_in": "r²SCAN", "before_relaxation": {"source": "a calculated one from the Alexandria database", "space_group": "C2/m", "cell": {"a": 10.383, "b": 4.19, "c": 7.917, "beta": 111.53}, "sites": [["Sc", "2a", 0, 0, 0], ["Sc", "4i", 0.3693, 0, 0.3095], ["Rh", "4i", 0.318, 0, 0.6391], ["Ge", "4i", 0.0755, 0, 0.394], ["Ge", "4i", 0.2905, 0, 0.9328]]}}, "values": {"formation_energy_eV_per_atom": -0.863, "energy_above_hull_meV_per_atom": 41, "cohesive_energy_eV_per_atom": 5.14, "band_gap_eV": 0.0, "states_at_fermi_level_per_eV_per_atom": 0.56, "unenhanced_sommerfeld_coefficient_mJ_per_K2_per_mol_of_atoms": 1.33, "density_g_per_cm3": 6.65, "volume_Å3_per_atom": 17.51, "magnetic_order": "none", "dimensions_of_bonding": 3, "is_polar": false, "nearest_neighbours_Å": {"Rh–Ge": 2.4, "Sc–Ge": 2.77}, "neighbours": {"Sc1": "8 Ge (6 at 2.92 and 2 at 3.23 Å)", "Sc2": "7 Ge (1 at 2.77, 4 at 2.89 and 2 at 3.01 Å), 4 Rh (1 at 2.83, 2 at 2.97 and 1 at 3.11 Å) and 1 Sc at 3.23 Å", "Rh": "4 Ge (2 at 2.40, 1 at 2.43 and 1 at 2.53 Å), 4 Sc (1 at 2.83, 2 at 2.97 and 1 at 3.11 Å) and 2 Rh at 2.96 Å", "Ge1": "3 Rh (2 at 2.40 and 1 at 2.53 Å), 1 Ge at 2.67 Å and 5 Sc (2 at 2.89, 1 at 2.92 and 2 at 3.01 Å)", "Ge2": "1 Rh at 2.43 Å, 2 Ge at 2.60 Å and 6 Sc at 2.77 to 3.23 Å"}, "lowest_mixture_of_other_formulas": [{"formula": "ScRhGe2", "space_group": "Pbam", "share_of_atoms": 0.444, "formation_energy_eV_per_atom": -0.793, "structure_is_from": "Alexandria"}, {"formula": "ScRhGe", "space_group": "P-62m", "share_of_atoms": 0.333, "formation_energy_eV_per_atom": -1.055, "structure_is_from": "the Materials Project"}, {"formula": "ScGe", "space_group": "Cmcm", "share_of_atoms": 0.222, "formation_energy_eV_per_atom": -0.895, "structure_is_from": "the Materials Project"}], "energy_above_that_mixture_meV_per_atom": 41}, "notes_on_the_results": {"notes": ["No lower state came from starting with parallel or opposed spins."]}, "run_times": {"relaxation_and_ground_state": ["The learned potential PET-MAD, first guess at the structure, which DFT may not use (9 atoms): 15 s on 4 vCPUs (AMD EPYC).", "r²SCAN single point, 4 runs (9 atoms): from 12 s (240 k-points, light settings) to 15 s (64 k-points, spin-polarised) on 4 vCPUs (AMD EPYC), summing to 55 s.", "r²SCAN single point, 9 runs: from 9 s (9 atoms, 240 k-points, spin-polarised, light settings) to 21 s (18 atoms, 120 k-points, spin-polarised, light settings) on 16 vCPUs (AMD EPYC), summing to 2.1 min.", "r²SCAN relaxation (9 atoms, 240 k-points, 9 steps): 16 s on 16 vCPUs (AMD EPYC).", "r²SCAN single point with band energies (9 atoms, 288 k-points, bands at 432 k-points): 14 s on 16 vCPUs (AMD EPYC).", "Together these used 46 vCPU-minutes."]}}